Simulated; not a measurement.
{"formula": "CaIrSi3", "space_group": "I4mm", "property": "phonon-limited electrical resistivity", "method": {"name": "Harmonic phonons and their coupling to the electrons by linear response in r²SCAN, without spin–orbit coupling, and then the Boltzmann equation, whose result our own script scales to the converged plasma energy", "program": "dft", "known_error": "In our tests it gave 0.35 to 1.6 times the measured resistivities of 37 compounds, and typically 0.85 times."}, "notes": ["The mesh of phonons stands for a supercell 12 Å wide. The electrons' smearing of 0.4 eV, with which the phonons were calculated, can hide a weak charge-density wave. For the sums over the Fermi surface, the phonons and their coupling were interpolated onto a much denser mesh.", "The resistivity that is given without an axis is the inverse of the conductivity's mean over directions, the mean free path is a mean too, and the plasma energy a root mean square.", "Spin–orbit coupling is left out, which may matter with Ir."], "caution": "Some of these results are doubtful; see the notes after them.", "structure": {"cell": {"a": 4.184, "c": 9.884}, "sites": [["Ca", "2a", 0, 0, 0], ["Ir", "2a", 0, 0, 0.3523], ["Si", "2a", 0, 0, 0.5901], ["Si", "4b", 0, 0.5, 0.2405]], "relaxed_in": "r²SCAN", "starting_structure": "a calculated one from the Materials Project"}, "values": {"resistivity_300K_microohm_cm": 33, "resistivity_by_axis_300K_microohm_cm": {"a": 36, "c": 28}, "resistivity_rise_300K_percent_per_K": 0.38, "resistivity_77K_microohm_cm": 4.3, "resistivity_of_8nm_wire_along_best_of_three_axes_300K_microohm_cm": 42, "current_weighted_mean_free_path_300K_nm": 5.4, "drude_lifetime_300K_fs": 7.4, "electronic_thermal_conductivity_by_wiedemann_franz_300K_W_per_m_K": 22, "plasma_energy_eV": 4.5, "plasma_energy_by_axis_eV": {"a": 4.2, "c": 4.9}, "root_mean_square_fermi_speed_1e6_m_per_s": 0.6, "states_of_both_spins_at_fermi_level_per_eV_per_atom": 0.37, "electron_phonon_coupling_lambda": null, "transport_electron_phonon_coupling": 0.61, "phonon_energy_below_which_half_of_the_transport_coupling_lies_meV": 20, "phonon_energy_below_which_half_of_the_resistivity_at_77K_lies_meV": 16}, "ground_state": {"method": "r²SCAN", "program": "dft", "energy_above_hull_meV_per_atom": 0, "magnetic_order": "none"}, "notes_on_the_results": {"notes": ["In μΩ cm, the resistivity is 1207 times the transport coupling, λ_tr, over the square of the plasma energy in eV, times 0.92 for how fully 300 K excites the phonons, and times 0.97 for the rest: the current favours the states that scatter least, and the bands change within kT of the Fermi level. The rise with temperature and the value at 77 K are by Ziman's formula, which at 77 K lay 10 to 80% above the full Boltzmann equation in our tests.", "The wire is a square one along c, the best of three directions at right angles, whose walls scatter every electron diffusely. Wires in other directions may differ: in our two tests on cubic metals, they gave up to 7% more in NiAl, and about twice as much in ReO₃.", "The mean free path isn't scaled to the converged plasma energy, and its convergence with the mesh for the Fermi surface wasn't checked. With an eighth of the points on the mesh for the Fermi surface, the resistivity comes out within 1%, and the wire's differs by 1%. The full mesh's density of states is within 3% of the converged one. The phonons' own mesh wasn't refined. At q = (0.5, 0, 0.5) in the reciprocal axes of the cell that is given, where a distortion would double the primitive cell, the phonons are merely interpolated, so an instability there could be missed.", "λ comes out at 0.62, but isn't among the values, since it isn't shown to be converged with the meshes.", "The calculation of its superconductivity also tried meshes that this one didn't, and came to λ = 0.62."]}, "run_times": {"this_property": ["r²SCAN single point, 2 runs (5 atoms): 7 s (128 k-points) and 13 s (1,125 k-points) on 4 vCPUs (AMD EPYC).", "r²SCAN relaxation (5 atoms, 512 k-points, 5 steps): 19 s on 4 vCPUs (AMD EPYC).", "r²SCAN relaxation (5 atoms, 1,125 k-points, 5 steps): 8 s on 16 vCPUs (AMD EPYC).", "r²SCAN DFPT electron–phonon coupling with its ground state, Boltzmann resistivity and Eliashberg equations (5 atoms, 432 k-points, 16-point q-mesh, 8,192-point fine k- and q-mesh): 40 min on 16 vCPUs (AMD EPYC).", "Together these used 11 vCPU-hours."]}}